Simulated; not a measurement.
{"property": "capture of carriers at a defect's level", "host": "β-Ga₂O₃", "formula": "Ga2O3", "space_group": "C2/m", "defect": "Na on a site of Ga", "symbol": "Na_Ga", "level": "(0/-1)", "lies_on": "site 2 of Ga's 2 kinds (6 O at a mean 2.00 Å in the crystal)", "series": ["Capture at the levels of Na_Ga in β-Ga₂O₃", "Capture at the (0/-1) level of Na_Ga in β-Ga₂O₃, alone and with a neighbouring defect", "Capture at the (0/-1) level of defects on a site of Ga in β-Ga₂O₃", "Capture at the (0/-1) level of Na on a cation's site, in several hosts"], "method": "Every value is calculated by DFT, and not measured, in our plane-wave PAW DFT code. Each is under its method's name: the screened hybrid HSE06; DD-r²SCAN, which is r²SCAN with a share of 1/ε∞ = 0.265 of unscreened exact exchange; the middle-range hybrid HISS; or plain r²SCAN, whose gap is too narrow. The cell has 170 sites, on r²SCAN's lattice, with one mean-value k-point and smooth cutoffs centred on 510 eV (HSE06 and HISS) and 540 eV (DD-r²SCAN and r²SCAN). Each charge's start came from a search of many sites, shapes and spins in r²SCAN and HSE06. HSE06 relaxed those starts. To find two states that a downhill path joins, one charge's structure is then given the other charge and relaxed. Each method relaxed both states at those spins, and followed each along the line through the minima, with closed shells kept unpolarised. Lower electronic states were searched for at both minima's structures, and not at the other points. The points take a looser SCF tolerance than the default, which moved a test's energy by under 0.2 meV. Where the carrier leaves its orbital on the defect, the difference of the two curves is extended as a straight line. Levels have Kumagai and Oba's correction (Phys. Rev. B 89, 195205), and count from that method's own band edges. The ions beyond the cell are added, as a second vibration that a point charge displaces, to the relaxation energies, Huang–Rhys factors, light, barriers and cross-sections. Cross-sections follow Alkauskas, Yan and Van de Walle (Phys. Rev. B 90, 075202), on each method's anharmonic curves. All take HSE06's electron–phonon coupling with the bands within 26 meV of the edge, uncorrected for the cell's charge, and a point charge's Sommerfeld factor at HSE06's harmonic mean mass. That analysis is by our own code. There is no spin–orbit coupling, dispersion term, vibrational entropy or narrowing of the gap by vibrations.", "lab_check": {"result": "This kind missed most of the marks that were set before it was compared with measurements. Only its levels passed. The figures are HSE06's, mostly for Si, Ge and GaN, and no gate oxide or silicon nitride was checked.", "levels": "Passed in HSE06 and DD-r²SCAN, and missed in the other two. 55 of 57 were found, and missed by 0.13 eV on average (10% of the gap), and by up to 0.67. DD-r²SCAN's missed by 0.13, HISS's by 0.18 and r²SCAN's by 0.28. Differences within a host missed by 0.14 eV, which is 90% of their mean size, though those over 0.2 eV had the right sign in 93% of pairs. The only three in oxides (Ga₂O₃ and ZnO) were all about 0.4 eV too shallow (34 to 71% of their depth). HSE06's gaps of GaN and AlN are 8% too narrow, and the other hybrids' 5 to 16% too wide. Oxides' gaps may be further off.", "relaxation_energies": "Missed. 20 were too large by 0.17 eV on average (53% of the measured mean), as an offset and not a factor, and the other hybrids' were larger still. In GaN about 0.07 eV of that comes from how the measured ones are defined. Changes within a host were good to 28%, and those over 0.1 eV had the right sign in 96% of pairs. Ten phonon energies were 37% too low, largely as they leave out the ions beyond the cell.", "light": "Missed. All 16 energies were too low, by 0.45 eV on average (17%; DD-r²SCAN's missed by 12% and HISS's by 11%) and by up to 1.3 in ZnO, though changes over 0.2 eV within a host all had the right sign. Ten widths in GaN were within 11% on average, but their order was unreliable.", "cross_sections": "Missed badly. 30 of 44 got a value. The 16 that release under three times their relaxation energy were off by a median factor of 10, and by up to 10⁵. The other 14 were off by a median factor of about 6,000, and by up to 10¹⁰ or more, nearly all too low, as were all 7 at attractive centres.", "barriers": "Missed. The cross-sections' own had a value for only 11, which missed by 0.02 eV on average, or as much as their size. Of the 16 classical barriers on the curves, 8 were under 0.1 eV, and the rest were 0.12 to 2.3 eV. So a high barrier or a small cross-section here doesn't show that the real capture is slow."}, "known_error": "A random sample, of 69 levels of 25 defects, was repeated in HSE06 in a cell about twice as large, at one k-point. In gaps over 2 eV the levels moved by 0.3% of the gap on average, the relaxation energies by 1.5% of their mean and the barriers by 5% of theirs. In narrower gaps those were 1.3%, 7% and 27%, the last mostly in a few cases. Cross-sections typically moved under twofold, but at worst by over 10⁵ (in Ge). By the later, fuller set of those repeats, about one in nine distances between the minima, and one in seven Huang–Rhys factors, moved by 10% or more. Searching 26 crossings in all coordinates changed their barriers by about 20% of their mean, and lowered 5 by over 0.1 eV. In a small cell, VASP's HSE06 repeated 172 sums of the two relaxation energies to 0.3% of their mean in the wider gaps, and to 0.5% in the narrower. In one more it ended in another electronic state, and was 55% higher. A barrier that rests on an extended curve is rough. Searching 47 defects again, with three times the random moves, found a state that was over 0.1 eV lower at 5 of their 154 stable charges (3%), all in oxides.", "definitions": "Q is the mass-weighted distance along the straight line from the higher charge's minimum (x = 0) to the lower's (x = 1). A charge's relaxation energy is its energy at the other's structure above its own minimum. Its phonon energy is from the cell's curvature along Q about that minimum, and its Huang–Rhys factor counts the phonons in its relaxation. A barrier on the curves is the least classical energy at which the two states meet, with the carrier at its band's edge. Tunnelling or a crossing off the line can make a real activation energy far lower, and a repulsive centre's field adds to it. Marcus's is (released − λ)²/4λ, for the mean relaxation energy λ, where the two are within twofold. A capture is inverted if it releases more than the final charge's relaxation energy. Light's energies are vertical ones, between the level and that band's edge. They're given where they lie in the gap and both charges keep the carrier on the defect, and don't show that it glows. A width is at half height, for a Gaussian. It takes one vibration along the line for all those in the cell, and so is narrower than they would give wherever soft and stiff ones both take part. A cross-section is for direct capture by many phonons alone, into one final structure, and is the coefficient over √(3kT/m), with the density-of-states mass. It leaves out capture through excited or hydrogen-like states, other vibrations, Auger capture and light, so a real one can be far larger. The carrier is taken to be in its band, though many oxides trap holes by themselves. A host's atom between the sites, with an empty site beside it, has sometimes just swung aside by about 1 Å, with its bonds whole. A small v is a vacancy.", "notes_with_values_in_HSE06_unless_they_name_another_method": ["In this host HSE06 traps a hole with no defect, about 0.24 eV from its band's edge. So a defect binds one only by as much as its level is deeper than that.", "Some of these results are doubtful; see the notes after them."], "band_gap_eV": {"HSE06": 4.21, "DD-r²SCAN": 5.54, "HISS": 5.39, "r²SCAN": 3.02}, "level_above_valence_band_eV": {"HSE06": 1.36, "DD-r²SCAN": 1.7, "HISS": 1.84, "r²SCAN": 0.17}, "distance_between_the_minima_u½Å": {"HSE06": 5.46, "DD-r²SCAN": 5.74, "HISS": 5.86, "r²SCAN": 5.92}, "longest_move_of_an_atom_Å": {"HSE06": 0.76, "DD-r²SCAN": 0.79, "HISS": 0.81, "r²SCAN": 0.81}, "part_of_each_relaxation_energy_from_ions_beyond_the_cell_eV": 0.3, "states": [{"charge": 0, "net_spin_μB": 0, "structure_in_HSE06": "One Na lies on a 6-fold site of Ga, with 6 O at 2.11 to 2.61 Å. Of the host's other atoms, these have drawn together: O–O from 3.10 to 1.46 Å. Of the host's other atoms, these have drawn apart: O–Ga from 1.94 to 2.90 Å.", "relaxation_is_a_rough_one_from_an_extended_curve_in": "r²SCAN", "relaxation_energy_eV": {"HSE06": 2.26, "DD-r²SCAN": 2.67, "HISS": 3.24, "r²SCAN": 0.44}, "phonon_energy_meV": {"HSE06": 90, "DD-r²SCAN": 93, "HISS": 99, "r²SCAN": 77}, "Huang_Rhys_factor": {"HSE06": 26.0, "DD-r²SCAN": 29.0, "HISS": 34.0, "r²SCAN": 5.5}}, {"charge": -1, "net_spin_μB": 1, "structure_in_HSE06": "One Na lies on a 6-fold site of Ga, with 6 O at 2.11 to 2.28 Å.", "relaxation_is_a_rough_one_from_an_extended_curve_in": "HSE06, DD-r²SCAN, HISS and r²SCAN", "relaxation_energy_eV": {"HSE06": 4.38, "DD-r²SCAN": 4.83, "HISS": 5.09, "r²SCAN": 4.05}, "phonon_energy_meV": {"HSE06": 36, "DD-r²SCAN": 38, "HISS": 39, "r²SCAN": 37}, "Huang_Rhys_factor": {"HSE06": 120.0, "DD-r²SCAN": 120.0, "HISS": 130.0, "r²SCAN": 100.0}}], "electron_capture": {"reaction": "Na_Ga(0) + e⁻ → Na_Ga(-1)", "centre": "neutral", "energy_released_eV": {"HSE06": 2.85, "DD-r²SCAN": 3.84, "HISS": 3.55, "r²SCAN": 2.85}, "barrier_rests_on_an_extended_curve_in": "HSE06, DD-r²SCAN, HISS and r²SCAN", "barrier_on_the_curves_eV": {"DD-r²SCAN": 0.09, "HISS": "0.1 to 0.2, by where the extension begins", "r²SCAN": "0.0 to 0.1, by where the extension begins"}, "Marcus's_barrier_eV": {"HSE06": 0.02, "DD-r²SCAN": 0.0, "HISS": 0.02}, "no_cross_section": "No usable electron–phonon coupling was obtained."}, "hole_capture": {"reaction": "Na_Ga(-1) + h⁺ → Na_Ga(0)", "centre": "attractive", "energy_released_eV": {"HSE06": 1.36, "DD-r²SCAN": 1.7, "HISS": 1.84, "r²SCAN": 0.17}, "barrier_rests_on_an_extended_curve_in": "r²SCAN", "barrier_on_the_curves_eV": {"r²SCAN": 0.06}, "Marcus's_barrier_eV": {"HSE06": 0.29, "DD-r²SCAN": 0.28, "HISS": 0.33}, "no_cross_section": "No usable electron–phonon coupling was obtained."}, "agreement_between_methods": {"the_level_lies": {"in the gap's lower half": "HSE06, DD-r²SCAN, HISS and r²SCAN"}, "the_lower_barrier_on_the_curves_is": {"the electron's": "HSE06 and DD-r²SCAN"}, "the_electron's_capture_is": {"not inverted": "HSE06, DD-r²SCAN, HISS and r²SCAN"}, "the_hole's_capture_is": {"not inverted": "HSE06, DD-r²SCAN, HISS and r²SCAN"}, "range_of_λ_among_the_hybrids_as_percent_of_its_mean": 23}, "atoms_in_HSE06": {"orbital_that_takes_the_carrier": "By Löwdin's projections at x = 0.43 and one k-point, which can make like atoms differ, it has 46% on O6 (mostly p) and 36% on O7 (mostly p), and 5% on the half of the atoms that is furthest from the defect.", "bonds_and_near_distances_that_change_most_Å_from_0_to_-1": ["O6–O7 1.463 → 2.806", "O7–Ga3 2.898 → 1.971", "O6–Na1 2.614 → 2.274", "O6–Ga1 2.321 → 2.052", "Ga2–O7 2.187 → 1.950", "O8–Ga3 1.904 → 2.073"], "columns": "atom | place at x = 0, in Å from the defect's middle | move to x = 1, in Å | moments at x = 0 and 1, in μB | Bader charges likewise", "nearest_atoms": ["Na1 | 0.00 0.00 0.00 | -0.04 0.06 0.08 | 0.00 0.01 | 0.86 0.86", "O1 | -2.09 -0.01 -0.33 | -0.01 0.01 -0.01 | 0.00 0.02 | -1.34 -1.34", "O2 | 0.51 1.76 -1.20 | -0.03 0.01 0.01 | 0.00 0.00 | -1.35 -1.35", "O3 | 2.01 -0.01 0.89 | 0.00 0.02 0.01 | 0.00 0.00 | -1.35 -1.35", "O4 | -0.19 -1.69 1.51 | 0.00 0.00 0.03 | 0.00 0.01 | -1.34 -1.34", "O5 | -0.18 1.72 1.54 | 0.00 0.03 0.02 | 0.00 0.00 | -1.34 -1.35", "O6 | 0.91 -1.95 -1.48 | -0.51 0.22 0.23 | 0.00 0.83 | -0.72 -0.78", "Ga1 | -0.07 -3.15 0.24 | -0.01 0.05 -0.05 | 0.00 0.01 | 2.04 2.05", "O7 | 2.15 -2.57 -1.94 | 0.52 -0.42 -0.35 | 0.00 0.05 | -0.73 -1.32", "Ga2 | 3.04 -1.36 -3.53 | 0.03 -0.13 0.06 | 0.00 0.00 | 2.04 2.05", "O8 | 3.22 -6.10 -4.96 | -0.01 0.06 0.07 | 0.00 0.00 | -1.35 -1.35", "Ga3 | 3.09 -4.70 -3.67 | -0.04 0.17 0.20 | 0.00 0.00 | 2.01 2.04"]}, "curves_in_HSE06": {"columns": "x | Q in u½Å | the cell's energy in eV above its own minimum, of Na_Ga(0) | of Na_Ga(-1). Brackets mark a point that the curve leaves out, as one charge's electrons are changing their state there or before it, and a dash one that wasn't obtained.", "points": ["-0.25 | -1.34 | 2.669 | (6.170)", "-0.20 | -1.07 | 1.452 | (4.952)", "-0.14 | -0.76 | 0.625 | (4.122)", "-0.10 | -0.55 | 0.300 | (3.792)", "0.00 | 0.00 | 0.000 | (3.447)", "0.14 | 0.78 | 0.334 | 2.519", "0.29 | 1.56 | 0.976 | 1.445", "0.43 | 2.34 | 1.597 | 0.830", "0.57 | 3.12 | 1.952 | 0.472", "0.71 | 3.90 | 2.050 | 0.235", "0.86 | 4.68 | 2.008 | 0.070", "1.00 | 5.46 | 1.960 | 0.000", "1.21 | 6.61 | 2.190 | 0.266", "1.30 | 7.12 | 2.542 | 0.641", "1.42 | 7.74 | 3.332 | 1.458", "1.52 | 8.30 | (4.509) | 2.668"]}, "host_crystal": {"primitive_cell_Å": ["0.0000 3.0398 0.0000", "-1.3888 0.0000 5.6410", "6.1283 -1.5199 0.0022"], "supercell_matrix": [[-2, -2, -1], [-4, 1, 0], [1, -1, -2]], "nearest_image_Å": 12.6, "means_over_directions_in_r²SCAN": {"optical_permittivity": 3.78, "static_permittivity": 11.0, "mean_longitudinal_optical_phonon_meV": 80}, "masses_of_one_band_and_valley_in_HSE06": {"electron": {"density_of_states": 0.27, "harmonic_mean": 0.27}, "hole": {"density_of_states": 3.7, "harmonic_mean": 3.6}}}, "notes_on_the_results": {"notes_with_values_in_HSE06_unless_they_name_another_method": ["In r²SCAN the search's lowest Na_Ga(0) had a net spin of 2 μB, but that method's values here are at HSE06's spin.", "At the other charge's structure Na_Ga(0) has a lower electronic state than the one whose values are given: by 1.06 eV in HSE06 (net spin 2 μB), 1.66 eV in DD-r²SCAN (net spin 2 μB) and 1.85 eV in HISS (net spin 2 μB).", "In HSE06, DD-r²SCAN and HISS an atom moves by over 0.6 Å, so one straight vibration describes the change only roughly.", "In r²SCAN a curve has a hump between the minima, so the straight line is a poor path, and its barriers, phonon energies and cross-sections may be far off."]}, "run_times": ["HSE06 relaxation and search for lower electronic states in our DFT code, 3 runs (170 atoms): 22 to 46 s each on one H100.", "HSE06 in our DFT code: both charges' relaxations, the points of both curves, and the searches for lower electronic states (170 atoms): 298 s on one H100.", "HSE06 relaxation of the perfect supercell, and band edges in the primitive cell, in our DFT code (170 atoms): 19 s on one H200.", "DD-r²SCAN in our DFT code: both charges' relaxations, the points of both curves, and the searches for lower electronic states (170 atoms): 392 s on one H100.", "DD-r²SCAN relaxation of the perfect supercell, and band edges in the primitive cell, in our DFT code (170 atoms): 17 s on one H200.", "HISS in our DFT code: both charges' relaxations, the points of both curves, and the searches for lower electronic states (170 atoms): 360 s on one H100.", "HISS relaxation of the perfect supercell, and band edges in the primitive cell, in our DFT code (170 atoms): 51 s on one H200.", "r²SCAN in our DFT code: both charges' relaxations, the points of both curves, and the searches for lower electronic states (170 atoms): 2,325 s on 32 vCPUs (Intel Xeon).", "r²SCAN relaxation of the perfect supercell, and band edges in the primitive cell, in our DFT code (170 atoms): 20 s on 32 vCPUs (AMD EPYC)."]}